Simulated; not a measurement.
{"formula": "La5Si2As", "space_group": "I4/mcm", "property": "magnetic moments under pressure", "method": {"name": "r²SCAN, from cells of slightly less and more volume with the shape and atoms relaxed, at 0 K", "program": "dft", "known_error": "In our tests of r²SCAN on three strongly magnetic metals, the net moment's fall with pressure was within 12% of the measured one in two of them, but three times too small in YFe₂, and in 29 crystals whose d ln m/d ln V was 1 or more, another meta-GGA found no magnetic order in half, and typically differed by a factor of two in the rest."}, "notes": ["The remaining notes are on the crystal's structure and ground state.", "r²SCAN can give a metal moments that are too large, or that the real one lacks, and can choose the wrong order."], "values": {"log_moment_slope_with_log_volume": 1.47, "hydrostatic_bulk_modulus_GPa": 52.3}, "structure": {"cell": {"a": 8.011, "c": 14.096}, "sites": [["La", "4c", 0, 0, 0], ["La", "16l", 0.1754, 0.6754, 0.1454], ["Si", "8h", 0.3874, 0.8874, 0], ["As", "4a", 0, 0, 0.25]], "relaxed_in": "r²SCAN", "starting_structure": "a calculated one from the Alexandria database"}, "ground_state": {"method": "r²SCAN", "program": "dft", "energy_above_hull_meV_per_atom": 43, "magnetic_order": "ferromagnetic"}, "notes_on_the_results": {"notes": ["With 2% less and more volume (steps of 0.02 in ln V), and the shape and atoms relaxed, in the same magnetic order, the pressure changes by +1.09 and −1.01 GPa, which is a bulk modulus of 52.3 GPa. Each 1% of volume changes a by 0.22% and c by 0.57%.", "The integral of the spin density's size, which is 0.34 μB per atom, changes by −3.18% when squeezed and by +2.71% when stretched, so d ln m/d ln V is 1.47. The net moment changes by −0.060 and +0.046 μB per formula unit."]}, "run_times": {"this_property": ["r²SCAN relaxation in a fixed cell, 5 runs (16 atoms, 200 k-points, spin-polarised): from 38 s (2 steps) to 74 s (1 step) on 16 vCPUs, summing to 4.6 min."]}}